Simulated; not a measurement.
{"formula": "Cd2SnSiP4", "space_group": "I-4", "property": "lattice thermal conductivity", "of": {"temperature_K": 600}, "method": {"name": "the phonons' Boltzmann equation with three-phonon, four-phonon and isotope scattering, and wave-like tunnelling between branches, on forces from r²SCAN", "program": "The DFT code, phono3py 4.13 and FourPhonon 1.3, with our own scripts for the force constants", "known_error": "In our test of r²SCAN near 300 K on 44 crystals that are bonded in three dimensions, it lay typically 13% above single crystals' measured values and 50% above polycrystals', and one in ten was off by a factor of 2."}, "notes": ["Sn and Si are ordered here on sites with like surroundings, over which a real sample may mix them at random. The conductivity is the ordered model's. Scattering by disorder is left out, so the disordered alloy's may be several times lower, above all where it mixes unlike masses.", "The conductivity is a mean over directions, for the perfect lattice as it is at 0 K, whether or not that survives to this temperature.", "The force constants were fitted to the forces in 178 randomly displaced supercells, with Born charges found by perturbation theory with r²SCAN.", "The strongest bonds set the cubic forces' share, which says little of a loosely held atom.", "The carriers' medians are weighted by the heat that each mode carries, and that of the free path needn't be the product of the other two. These medians follow whichever modes still carry the heat, so more scattering can raise them.", "Branches are counted from the lowest at each wavevector.", "The phonons' mesh has 1,210 wavevectors, and a listed mode's share of the heat is that of all its equivalent wavevectors together. The modes nearest Γ also stand for the longer waves that the mesh misses, so their shares, and those of the lowest frequencies, depend on the mesh. The four-phonon rates are sampled at random, so the lifetime and share of a mode that is scattered mostly that way can be far off.", "Tunnelling between branches is in the conductivity, and is left out of the shares of the heat and of the medians.", "The grains' walls are taken to scatter every phonon. The values by axis within one grain have the bulk crystal's tunnelling.", "An element's sites are numbered in the order in which the structure lists them.", "Wavevectors q are in the reciprocal axes of the conventional cell.", "The values leave out spin–orbit coupling.", "The remaining notes are on the crystal's structure and ground state.", "The gap in r²SCAN is typically 20 to 30% too narrow, by our tests."], "values": {"conductivity_W_per_m_K": 5.2, "conductivity_by_axis_W_per_m_K": {"a": 5.4, "b": 5.4, "c": 4.8}, "isotopically_pure_conductivity_W_per_m_K": 5.3, "conductivity_in_100_nm_grains_W_per_m_K": 2.2, "conductivity_by_axis_within_one_100_nm_grain_W_per_m_K": {"a": 2.3, "b": 2.3, "c": 2.0}, "frequency_below_which_heat_is_carried_in_100_nm_grains_cm-1": {"50%": 47, "90%": 97}, "percent_of_heat_by_the_lowest_three_branches_in_100_nm_grains": 77, "lattice_thermal_diffusivity_mm2_per_s": 3.0, "isochoric_heat_capacity_MJ_per_m3_K": 1.72, "heat_carriers": {"median_free_path_nm": 170, "median_speed_km_per_s": 2.6, "median_lifetime_ps": 54, "percent_of_heat_capacity_that_carries_half_the_heat": 0.32}, "frequency_below_which_heat_is_carried_cm-1": {"50%": 34, "90%": 65}, "percent_of_heat_by_frequency_cm-1": {"0 to 20": 17, "20 to 30": 25, "30 to 40": 19, "40 to 50": 16, "50 to 60": 12, "60 to 70": 2, "70 to 80": 3, "80 to 90": 1, "over 90": 5}, "percent_of_heat_by_branch": {"1": 35, "2": 29, "3": 25, "4": 1, "5": 3, "6": 2, "7 to 24": 5}, "modes_that_carry_the_most_heat": [{"branch": 3, "at": "q = (1/11, 0, 0)", "equivalent_wavevectors": 4, "frequency_cm-1": 26, "speed_km_per_s": 4.8, "lifetime_ps": 150, "percent_of_heat": 8.5}, {"branch": 2, "at": "q = (1/11, 0, 0)", "equivalent_wavevectors": 4, "frequency_cm-1": 17, "speed_km_per_s": 3.1, "lifetime_ps": 190, "percent_of_heat": 4.6}, {"branch": 1, "at": "q = (1/11, 0, 1/5)", "equivalent_wavevectors": 8, "frequency_cm-1": 18, "speed_km_per_s": 2.2, "lifetime_ps": 200, "percent_of_heat": 4.3}, {"branch": 3, "at": "q = (1/11, 0, 1/5)", "equivalent_wavevectors": 8, "frequency_cm-1": 41, "speed_km_per_s": 4.8, "lifetime_ps": 39, "percent_of_heat": 4.1}, {"branch": 3, "at": "q = (0, 0, 1/5)", "equivalent_wavevectors": 2, "frequency_cm-1": 28, "speed_km_per_s": 4.5, "lifetime_ps": 110, "percent_of_heat": 3.4}, {"branch": 3, "at": "q = (1/11, 1/11, 0)", "equivalent_wavevectors": 4, "frequency_cm-1": 38, "speed_km_per_s": 4.9, "lifetime_ps": 60, "percent_of_heat": 3.2}, {"branch": 2, "at": "q = (1/11, 0, 1/5)", "equivalent_wavevectors": 8, "frequency_cm-1": 26, "speed_km_per_s": 3.1, "lifetime_ps": 72, "percent_of_heat": 3.1}, {"branch": 1, "at": "q = (1/11, 0, 0)", "equivalent_wavevectors": 4, "frequency_cm-1": 15, "speed_km_per_s": 3.0, "lifetime_ps": 140, "percent_of_heat": 3.1}], "heat_capacity_weighted_anharmonic_linewidth_percent_of_frequency": 2.3, "cubic_forces_at_classical_thermal_displacements_percent_of_harmonic": 24, "four_phonon_percent_of_heat_carrying_phonons_scattering": 21, "tunnelling_percent_of_conductivity": 2}, "structure": {"cell": {"a": 5.81, "c": 11.054}, "sites": [["Cd", "2a", 0, 0, 0], ["Cd", "2c", 0, 0.5, 0.25], ["Sn", "2b", 0, 0, 0.5], ["Si", "2d", 0, 0.5, 0.75], ["P", "8g", 0.2231, 0.2709, 0.6338]], "relaxed_in": "r²SCAN", "starting_structure": "a calculated one, made by putting other elements into a structure from the Materials Project or the Crystallography Open Database and relaxing it with the learned potential PET-OMat"}, "ground_state": {"method": "r²SCAN", "program": "dft", "energy_above_hull_meV_per_atom": 4, "magnetic_order": "none"}, "notes_on_the_results": {"notes": ["The conductivity would be 30% higher without four-phonon scattering, and unchanged in the relaxation-time approximation.", "Our own correction for the longest sound waves, which phono3py's mesh samples poorly, gives 18% of the conductivity.", "Tunnelling isn't calculated again for the mean values without four-phonon scattering, with one isotope of each element and in grains, but is held at 0.10 W/(m K).", "By the fitted force constants, the lowest optical mode at Γ is 64 cm⁻¹, moving the atoms mostly perpendicular to c, with 78% of its kinetic energy on Cd (48% on Cd2 and 30% on Cd1) and 14% on P; and the lowest mode of the waves that double the cell, at q = (1/2, 1/2, 0), is 53 cm⁻¹, moving the atoms mostly perpendicular to c, with 68% of its kinetic energy on Cd (54% on Cd1 and 15% on Cd2), 17% on Sn and 15% on P.", "A separate calculation of its harmonic spectrum, by frozen waves, found no imaginary mode at its own wavevectors."]}, "run_times": {"this_property": ["Drawing of randomly displaced supercells: 2 s on 4 vCPUs (AMD EPYC).", "r²SCAN single point, 100 runs: from 6 s (32 atoms, 12 k-points) to 19 s (40 atoms, 9 k-points) on 16 vCPUs, summing to 18 min.", "r²SCAN single point, 82 runs: from 10 s (24 atoms, 9 k-points) to 24 s (32 atoms, 9 k-points) on 4 vCPUs (AMD EPYC), summing to 22 min.", "r²SCAN DFPT permittivity and Born charges with their ground state (8 atoms, 75 k-points, 7×7×7 k-mesh for the density and further k-points of its own for the field's response): 35 s on 16 vCPUs (AMD EPYC).", "phono3py and FourPhonon, phonon Boltzmann transport with three-phonon scattering and randomly sampled four-phonon processes, after a fit of force constants to given forces (8 atoms, 1,210 three-phonon q-points): 3.0 min on 16 vCPUs (Intel Xeon).", "Together these used 7.2 vCPU-hours."]}}